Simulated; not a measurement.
{"formula": "Sr8Rh2Pd", "space_group": "P-1", "property": "magnetic moments under pressure", "method": {"name": "r²SCAN, from cells of slightly less and more volume with the shape and atoms relaxed, at 0 K", "program": "dft", "known_error": "In our tests of r²SCAN on three strongly magnetic metals, the net moment's fall with pressure was within 12% of the measured one in two of them, but three times too small in YFe₂, and in 29 crystals whose d ln m/d ln V was 1 or more, another meta-GGA found no magnetic order in half, and typically differed by a factor of two in the rest."}, "caution": "The crystal's structure or ground state is in some doubt; see the notes after the results.", "structure": {"cell": {"a": 6.675, "b": 8.069, "c": 8.497, "alpha": 78.14, "beta": 88.51, "gamma": 81.51}, "sites": [["Sr", "2i", 0.199, 0.1911, 0.7008], ["Sr", "2i", 0.2248, 0.1593, 0.2231], ["Sr", "2i", 0.2668, 0.6592, 0.0846], ["Sr", "2i", 0.3141, 0.666, 0.5823], ["Rh", "2i", 0.1398, 0.4543, 0.3982], ["Pd", "1a", 0, 0, 0]], "relaxed_in": "r²SCAN", "starting_structure": "a calculated one from the Alexandria database"}, "values": {"log_moment_slope_with_log_volume": 2.77, "hydrostatic_bulk_modulus_GPa": 17.6}, "ground_state": {"method": "r²SCAN", "program": "dft", "energy_above_hull_meV_per_atom": 51, "magnetic_order": "ferromagnetic", "kind_of_order_is_decided_in_this_method": false}, "notes_on_the_results": {"notes": ["With 2% less and more volume (steps of 0.02 in ln V), and the shape and atoms relaxed, in the same magnetic order, the pressure changes by +0.36 and −0.34 GPa, which is a bulk modulus of 17.6 GPa. Each 1% of volume changes a by 0.49%, b by 0.22% and c by 0.34%, and the angles too.", "The integral of the spin density's size, which is 0.15 μB per atom, changes by −6.08% when squeezed and by +5.00% when stretched, so d ln m/d ln V is 2.77. The net moment changes by −0.035 and +0.025 μB per formula unit.", "The remaining notes are on the crystal's structure and ground state.", "The magnetic order is undecided, since a rougher run with opposed spins, which are slight within the atomic spheres, ended near or below parallel spins and wasn't followed up. DFT often gives a metal weak moments that the real one lacks, so this one's may not be real."]}, "run_times": {"this_property": ["r²SCAN relaxation in a fixed cell, 9 runs (11 atoms, 216 k-points, spin-polarised): from 78 s (1 step) to 8.2 min (4 steps) on 16 vCPUs, summing to 48 min."]}}